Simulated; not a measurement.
{"formula": "Pt4Ag7", "space_group": "Cm", "property": "orbital make-up of the electronic states", "method": {"name": "r²SCAN, with Löwdin's projections of the states", "program": "our DFT code", "known_error": "In our tests on 61 crystals, our DFT code and VASP agreed within 0.05 eV on a centre and 1 point on a share nine times in ten, but another choice of orbitals often changes a share by 10 to 60% of itself, and typically moves a centre by 0.1 eV, or by 0.3 for an early metal's d and 0.7 for a metal's p."}, "notes": ["Our DFT code projects the states on free atoms' orbitals, made orthogonal by Löwdin's method, and our own script averages over energy, so counts and shares are approximate.", "A shell's centre is the mean energy of the middle 80% of its filled states, over all its element's atoms, and its marks are the means around their 10% and 90% points. Its count includes its share of the bonds, so a formally empty shell has one too.", "Energies are from the Fermi level, and states are counted down to −12 eV. A shell may have gaps between its marks, so its centre is a mean and needn't be a level. Weight in a distant band can pull a mark far out, and the centre too.", "Densities of states are of both spins, and are converged to about 5%, except beside narrow peaks and in dips. Those at the Fermi level are averaged over about 0.1 eV, so beside a steep edge they take in its tail.", "The rest of the states lies in shells that aren't named, such as most elements' outer s, or in no orbital, as between the atoms. Most metals' empty p shells aren't projected on, so their neighbours' counts and shares take in part of that weight.", "These states are calculated without spin–orbit coupling, which would split Pt 5d."], "values": {"filled_shells": {"Pt 5d": {"electrons_per_atom": 9.2, "centre_eV": -2.54, "lower_mark_eV": -5.3, "upper_mark_eV": -0.7}, "Ag 4d": {"electrons_per_atom": 9.8, "centre_eV": -4.53, "lower_mark_eV": -6.0, "upper_mark_eV": -2.7}}, "states_at_the_fermi_level_per_eV_per_atom": 0.38, "mean_states_per_eV_per_atom_in_ranges_from_the_fermi_level": {"−1.5 to 0 eV": 0.91, "−0.3 to 0 eV": 0.54, "0 to 0.3 eV": 0.32, "0 to 1.5 eV": 0.29}, "shares_at_the_fermi_level_percent": {"Pt 5d": 60, "Ag 4d": 9, "the rest": 31}, "states_at_the_fermi_level_per_eV_per_atom_of_its_element": {"Pt 5d": 0.64, "Ag 4d": 0.055}}, "structure": {"cell": {"a": 12.537, "b": 2.82, "c": 11.822, "beta": 120.39}, "sites": [["Pt", "2a", 0, 0, 0], ["Pt", "2a", 0.0861, 0, 0.6357], ["Pt", "2a", 0.1752, 0, 0.2727], ["Pt", "2a", 0.7175, 0, 0.0966], ["Ag", "2a", 0.2723, 0, 0.9181], ["Ag", "2a", 0.3608, 0, 0.5472], ["Ag", "2a", 0.448, 0, 0.1812], ["Ag", "2a", 0.5422, 0, 0.8176], ["Ag", "2a", 0.6325, 0, 0.4551], ["Ag", "2a", 0.8113, 0, 0.7321], ["Ag", "2a", 0.9021, 0, 0.3636]], "relaxed_in": "r²SCAN", "starting_structure": "a calculated one from the Alexandria database"}, "ground_state": {"method": "r²SCAN", "program": "our DFT code", "energy_above_hull_meV_per_atom": 36, "magnetic_order": "none"}, "notes_on_the_results": {"notes": ["Within 1.5 eV of the Fermi level the density of states, per eV and atom and averaged over about 0.1 eV, is highest (1.31) at −1.05 eV. Within 1.5 eV of the Fermi level it is lowest (0.25) at +1.15 eV."]}, "run_times": {"this_property": ["Our DFT code, r²SCAN single point with density of states (11 atoms, 13×13×13 k-mesh, 24×24×24 k-mesh for the density of states): 12 min on 16 vCPUs (AMD EPYC)."]}}